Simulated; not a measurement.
{"material": "amorphous SiO₂/largely crystalline HfO₂ with an oxide layer of 50% Gd and 50% La", "family": "dipole layers between amorphous silica and largely crystalline hafnia", "design": {"dopant": "La", "codopant": "Gd", "share": 50}, "added_cations_1e14_per_cm2": {"Gd": 3.63, "La": 3.63}, "method": "Learned potentials made this structure. NEP89 quenched the two films, and PET-MAD relaxed them, and then, with every mass set to 25 u, melted the middle of the stack at 5000 K, held it at 3200 K for 4.5 ps, cooled it to 1400 K in 9 ps and then to 100 K, and relaxed it. r²SCAN in VASP at 420 eV (PAW, Γ point, dipole correction) then relaxed it for up to 12 steps, towards 0.12 eV/Å. Atoms tagged 0 stayed where the potentials put them, and those tagged 2 moved as one body. A threshold shift is the vacuum step of a blank, which is the same stack with a layer of HfO₂, less this stack's. The learned potential is poor for open 4f shells, so it melted Y in place of Gd, and only the DFT relaxation tells the two apart. There Gd is trivalent, with its 4f electrons held in the core, so their levels are left out of the gap. Our DFT code has no PAW file of Eu, Gd or Yb with 4f in the core, so VASP calculated these cells. The undoped ones are our DFT code's.", "check_against_measurements": "This method missed its check: for six elements, differences between mean shifts were 0.32 V off, where 0.25 was allowed and predicting no change gives 0.44. That supports a large change's direction, and not its size. The other quantities are unchecked. Measured with Gd alone, in other stacks: about −0.35 V from a cap of unknown dose, though +0.11 V without the gate's silicon overlayer (Caraveo-Frescas et al., Applied Physics Letters, 2012).", "limits": "There is no silicon channel, gate metal or fixed charge, and the layer was put at the interface by hand. The potentials have no explicit long-range electrostatics. PET-MAD's energies favour large dipoles more than r²SCAN's do, so it probably exaggerates differences between layers. The slab's free faces can set its gap. The melt's height is fixed by an assumed volume for each oxide, which the added thickness mostly repeats.", "note": "This is one small glass. Its step scatters from glass to glass by 0.6 to 1.2 V, depending on the layer, so only the mean of many is a prediction. A state's shares are of its weight inside VASP's PAW spheres, and another division would give other shares.", "zero_of_the_shifts": "The blank only adds HfO₂ to HfO₂, which should shift nothing, yet its vacuum step lies 0.26 ± 0.05 V from that of the stack with no layer, for an unknown cause. So the zero of these shifts is unsure by about that much, and those from the blank were mostly more negative than the measured ones.", "threshold_shift_of_all_cells_V": {"mean": -0.617, "standard_error": 0.077, "cells": 128, "mean_from_the_stack_with_no_layer": -0.352}, "r2SCAN": {"vacuum_step_hafnia_less_silica_eV": -0.398, "slab_gap_eV": 4.202, "highest_filled_state_shares": {"Si": 0.0, "O": 0.95, "Hf": 0.05, "La": 0.0, "Gd": 0.0}, "lowest_empty_state_shares": {"Si": 0.07, "O": 0.24, "Hf": 0.13, "La": 0.31, "Gd": 0.25}, "threshold_shift_V": -1.694, "largest_force_left_eV_per_angstrom": 0.189, "dopants": {"Gd": {"effective_coordination_number": 4.99, "oxygen_bond_angstrom": 2.25, "share_of_its_oxygens_on_Si": 0.71, "share_of_its_oxygens_on_Hf": 0.47}, "La": {"effective_coordination_number": 5.44, "oxygen_bond_angstrom": 2.436, "share_of_its_oxygens_on_Si": 0.59, "share_of_its_oxygens_on_Hf": 0.5}}, "Si_O_Si_bridges": 37, "oxygens_on_one_Si": 22, "O_O_bonds": 0}, "structure_from_the_learned_potentials": {"cell_angstrom": [10.5, 10.5, 29.0], "elements": "Si O Si Si Si O O O O Si O O Si O O O O O Si O O Si O O Si Si O Si O Si O O O O Si O O Si O Si O O O Si Si O Si Si Si O Si O O O Si O O O O O O O O Si O O O O O Si O O O Hf Hf Hf Hf Hf Hf O Hf O Hf O O O O O Hf Hf O O O O Hf O O O Hf O O O O O Hf O O O O Hf Hf Hf Hf O O O O O O O O Hf O Hf O O O Hf O O O O Hf O O O O Hf O Hf O O Hf O La Gd O O O Gd O O La O O O O Gd La O O Gd O La", "tags": "11110110001110111110001100100110001001000111100100111100011001000011011112122121111121212221122221111212121121221211221111211221112211222222122211111111111111111111", "positions_angstrom": [[10.427, 7.976, 13.548], [9.116, 7.005, 13.605], [4.807, 8.616, 10.468], [2.376, 7.386, 9.381], [8.864, 7.868, 6.272], [10.082, 2.383, 12.117], [1.561, 6.248, 10.161], [5.533, 2.681, 6.609], [7.373, 4.471, 5.969], [2.384, 2.802, 8.825], [0.15, 7.282, 18.727], [9.309, 4.052, 10.165], [5.905, 6.693, 15.36], [10.433, 10.126, 8.5], [4.847, 10.242, 10.47], [8.637, 1.307, 9.69], [8.218, 8.329, 10.455], [3.369, 1.772, 9.627], [7.505, 7.571, 9.244], [9.747, 3.645, 5.321], [7.304, 3.575, 8.414], [9.928, 2.061, 5.701], [7.048, 5.589, 15.198], [2.71, 6.003, 12.616], [4.35, 5.27, 8.729], [6.373, 3.944, 7.12], [3.136, 8.461, 10.352], [0.784, 9.171, 7.488], [3.167, 4.187, 8.61], [0.434, 3.897, 16.157], [0.688, 7.546, 12.155], [6.188, 0.344, 5.591], [8.029, 0.079, 7.436], [1.421, 7.861, 8.174], [0.058, 3.442, 11.018], [2.064, 2.247, 7.362], [4.922, 0.519, 7.943], [5.884, 4.424, 11.479], [10.311, 8.581, 6.351], [8.949, 4.845, 6.102], [3.718, 6.763, 8.809], [0.473, 4.77, 11.962], [9.828, 9.471, 13.371], [8.467, 4.625, 8.937], [4.75, 0.97, 9.456], [1.906, 10.106, 6.805], [2.13, 1.106, 6.228], [7.433, 1.728, 10.719], [5.07, 1.144, 6.443], [5.334, 5.141, 7.461], [5.649, 2.335, 15.862], [7.298, 0.69, 11.974], [6.006, 1.837, 9.925], [7.691, 5.951, 9.416], [7.746, 10.481, 5.83], [3.649, 1.097, 5.645], [9.071, 6.394, 5.597], [5.167, 4.875, 10.094], [6.644, 5.618, 12.226], [9.815, 1.931, 7.33], [0.899, 1.515, 5.23], [4.779, 3.642, 12.427], [9.45, 4.824, 7.659], [9.256, 0.728, 8.269], [8.181, 7.773, 7.757], [7.981, 8.925, 5.391], [5.533, 0.747, 16.268], [7.161, 3.231, 11.482], [8.751, 1.072, 5.113], [1.37, 6.126, 11.759], [5.895, 8.017, 9.382], [1.158, 3.013, 9.884], [2.315, 9.153, 19.765], [7.241, 9.154, 23.458], [5.49, 9.183, 16.739], [8.991, 6.57, 22.359], [5.489, 1.318, 22.356], [0.237, 2.082, 19.294], [5.489, 6.567, 22.36], [5.504, 7.018, 16.928], [7.402, 7.752, 19.515], [4.23, 2.601, 15.099], [8.913, 10.099, 17.58], [7.234, 8.948, 17.757], [1.988, 10.449, 23.827], [8.884, 6.591, 20.353], [0.244, 5.161, 21.88], [2.282, 6.413, 20.265], [0.24, 9.156, 23.458], [1.989, 6.568, 22.363], [0.236, 10.41, 21.874], [2.039, 1.613, 20.169], [8.819, 9.204, 19.705], [3.738, 10.405, 21.872], [0.24, 3.904, 23.46], [7.241, 2.431, 22.068], [1.987, 2.754, 23.884], [6.15, 8.265, 14.843], [0.701, 7.275, 16.684], [3.978, 5.406, 18.356], [10.376, 5.32, 16.896], [8.991, 8.005, 23.886], [8.377, 3.77, 18.681], [5.489, 10.446, 23.829], [7.132, 2.334, 19.722], [0.241, 7.687, 22.068], [5.566, 6.886, 19.917], [9.045, 1.764, 20.315], [8.988, 10.447, 23.833], [3.618, 0.269, 19.449], [8.991, 1.319, 22.358], [3.74, 9.154, 23.457], [0.297, 8.901, 19.951], [1.99, 8.008, 23.887], [5.371, 1.244, 20.149], [4.624, 9.192, 18.581], [7.242, 10.404, 21.873], [3.739, 7.68, 22.071], [3.65, 9.29, 15.832], [2.481, 7.457, 17.364], [7.661, 1.245, 18.146], [3.212, 0.74, 15.639], [0.239, 2.438, 22.066], [5.962, 5.162, 18.244], [9.927, 8.726, 16.595], [7.241, 7.681, 22.069], [8.987, 5.196, 23.83], [3.495, 7.384, 19.035], [0.146, 0.08, 18.686], [5.784, 3.884, 19.709], [5.49, 2.754, 23.883], [3.736, 5.153, 21.877], [9.66, 5.377, 18.964], [0.649, 4.068, 19.439], [7.237, 5.155, 21.875], [3.739, 2.431, 22.069], [5.488, 5.196, 23.832], [3.738, 3.903, 23.46], [8.991, 2.755, 23.886], [1.987, 1.32, 22.355], [6.052, 3.417, 16.996], [5.49, 8.006, 23.883], [7.24, 3.902, 23.458], [1.99, 5.197, 23.839], [3.528, 8.334, 13.678], [3.419, 4.538, 14.07], [3.19, 1.056, 17.693], [4.078, 0.218, 13.69], [7.725, 6.238, 18.247], [5.484, 1.605, 13.004], [4.509, 6.262, 14.632], [6.811, 2.456, 14.709], [8.39, 4.8, 13.463], [1.822, 4.235, 15.486], [1.483, 0.972, 14.854], [1.075, 7.684, 14.67], [8.946, 0.747, 15.892], [8.335, 2.702, 16.642], [3.079, 4.084, 19.922], [9.778, 3.476, 15.04], [5.221, 8.226, 11.971], [10.092, 1.08, 14.027], [0.168, 2.702, 17.269], [7.542, 8.602, 12.56]]}, "structure_after_r2SCAN": {"cell_angstrom": [10.5, 10.5, 29.0], "elements": "Si O Si Si Si O O O O Si O O Si O O O O O Si O O Si O O Si Si O Si O Si O O O O Si O O Si O Si O O O Si Si O Si Si Si O Si O O O Si O O O O O O O O Si O O O O O Si O O O Hf Hf Hf Hf Hf Hf O Hf O Hf O O O O O Hf Hf O O O O Hf O O O Hf O O O O O Hf O O O O Hf Hf Hf Hf O O O O O O O O Hf O Hf O O O Hf O O O O Hf O O O O Hf O Hf O O Hf O La Gd O O O Gd O O La O O O O Gd La O O Gd O La", "tags": "11110110001110111110001100100110001001000111100100111100011001000011011112122121111121212221122221111212121121221211221111211221112211222222122211111111111111111111", "positions_angstrom": [[10.471, 7.895, 13.475], [9.152, 6.941, 13.538], [4.809, 8.6, 10.449], [2.372, 7.37, 9.376], [8.864, 7.868, 6.272], [10.04, 2.37, 12.05], [1.587, 6.183, 10.113], [5.533, 2.681, 6.609], [7.373, 4.471, 5.969], [2.384, 2.802, 8.825], [0.355, 7.199, 18.605], [9.329, 4.102, 10.16], [6.023, 6.655, 15.342], [10.433, 10.126, 8.5], [4.82, 10.228, 10.467], [8.66, 1.333, 9.667], [8.209, 8.323, 10.443], [3.38, 1.778, 9.625], [7.494, 7.577, 9.232], [9.747, 3.645, 5.321], [7.304, 3.575, 8.414], [9.928, 2.061, 5.701], [7.128, 5.503, 15.224], [2.776, 5.981, 12.556], [4.35, 5.27, 8.729], [6.373, 3.944, 7.12], [3.132, 8.436, 10.361], [0.784, 9.171, 7.488], [3.167, 4.187, 8.61], [0.534, 3.839, 16.057], [0.712, 7.491, 12.068], [6.188, 0.344, 5.591], [8.029, 0.079, 7.436], [1.421, 7.861, 8.174], [0.061, 3.435, 10.985], [2.064, 2.247, 7.362], [4.922, 0.519, 7.943], [5.895, 4.396, 11.448], [10.311, 8.581, 6.351], [8.949, 4.845, 6.102], [3.718, 6.763, 8.809], [0.55, 4.71, 11.947], [9.893, 9.399, 13.324], [8.461, 4.636, 8.935], [4.752, 0.962, 9.459], [1.906, 10.106, 6.805], [2.13, 1.106, 6.228], [7.471, 1.722, 10.714], [5.07, 1.144, 6.443], [5.334, 5.141, 7.461], [5.734, 2.31, 15.736], [7.357, 0.659, 11.946], [6.022, 1.799, 9.945], [7.668, 5.955, 9.397], [7.746, 10.481, 5.83], [3.649, 1.097, 5.645], [9.071, 6.394, 5.597], [5.187, 4.878, 10.074], [6.618, 5.569, 12.253], [9.815, 1.931, 7.33], [0.899, 1.515, 5.23], [4.77, 3.572, 12.324], [9.45, 4.824, 7.659], [9.256, 0.728, 8.269], [8.181, 7.773, 7.757], [7.981, 8.925, 5.391], [5.705, 0.702, 16.082], [7.193, 3.235, 11.424], [8.751, 1.072, 5.113], [1.422, 6.077, 11.715], [5.889, 8.039, 9.332], [1.142, 2.979, 9.854], [2.515, 9.106, 19.583], [7.474, 9.12, 23.258], [5.686, 9.178, 16.63], [9.224, 6.536, 22.159], [5.722, 1.284, 22.156], [0.472, 2.027, 19.165], [5.722, 6.534, 22.16], [5.659, 7.039, 16.902], [7.605, 7.759, 19.35], [4.301, 2.503, 14.976], [9.098, 10.098, 17.476], [7.417, 8.984, 17.636], [2.221, 10.415, 23.627], [9.077, 6.573, 20.185], [0.477, 5.128, 21.679], [2.535, 6.373, 20.06], [0.473, 9.123, 23.258], [2.222, 6.534, 22.163], [0.47, 10.377, 21.674], [2.275, 1.566, 20.008], [9.062, 9.159, 19.537], [3.971, 10.372, 21.672], [0.473, 3.871, 23.26], [7.474, 2.397, 21.868], [2.22, 2.721, 23.684], [6.322, 8.204, 14.781], [0.821, 7.214, 16.589], [4.233, 5.347, 18.181], [10.479, 5.272, 16.76], [9.224, 7.972, 23.686], [8.332, 3.869, 18.524], [5.722, 10.413, 23.629], [7.305, 2.337, 19.605], [0.474, 7.653, 21.868], [5.818, 6.798, 19.767], [9.257, 1.815, 20.134], [9.221, 10.414, 23.633], [3.839, 0.188, 19.331], [9.224, 1.285, 22.158], [3.973, 9.12, 23.257], [0.527, 8.86, 19.799], [2.223, 7.974, 23.687], [5.588, 1.195, 19.985], [4.835, 9.132, 18.47], [7.475, 10.37, 21.673], [3.972, 7.647, 21.871], [3.825, 9.241, 15.774], [2.633, 7.37, 17.175], [7.849, 1.233, 18.058], [3.327, 0.659, 15.572], [0.472, 2.405, 21.865], [6.242, 5.12, 18.189], [10.111, 8.712, 16.524], [7.474, 7.647, 21.869], [9.22, 5.163, 23.63], [3.729, 7.299, 18.79], [0.345, 0.062, 18.552], [5.906, 3.835, 19.623], [5.723, 2.721, 23.682], [3.969, 5.12, 21.677], [9.813, 5.354, 18.818], [0.792, 4.018, 19.246], [7.47, 5.121, 21.674], [3.972, 2.398, 21.869], [5.721, 5.162, 23.632], [3.972, 3.869, 23.26], [9.224, 2.722, 23.686], [2.22, 1.286, 22.155], [6.1, 3.348, 16.908], [5.723, 7.972, 23.683], [7.473, 3.869, 23.258], [2.223, 5.164, 23.639], [3.572, 8.255, 13.661], [3.532, 4.521, 14.028], [3.401, 1.007, 17.589], [4.089, 0.112, 13.606], [7.954, 6.3, 18.068], [5.471, 1.529, 12.901], [4.61, 6.261, 14.622], [6.878, 2.498, 14.564], [8.414, 4.724, 13.418], [1.963, 4.136, 15.462], [1.578, 0.826, 14.826], [1.144, 7.59, 14.566], [8.99, 0.701, 15.76], [8.396, 2.696, 16.514], [3.307, 4.04, 19.731], [9.908, 3.438, 14.909], [5.264, 8.194, 11.931], [10.192, 1.025, 13.945], [0.238, 2.641, 17.156], [7.595, 8.606, 12.572]]}, "run_times": ["melt and quench of 2 cells with the learned potential PET-MAD, 64 runs (164 atoms): 2,233 to 5,214 s each on 4 vCPUs (AMD EPYC, Intel Xeon).", "r²SCAN relaxation in VASP, 128 runs (164 atoms): 1,324 to 6,794 s each on 16 vCPUs (AMD EPYC, Intel Xeon).", "HSE06 single point in VASP, 4 runs (164 atoms): 1,535 to 2,508 s each on 16 vCPUs (AMD EPYC)."]}